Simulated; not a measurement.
{"series": "On fluorinated monoclinic ZrO₂(-111), with 18.0 F per nm², one Zr atom takes one OiPr after another", "what_changes": "their number", "about": "These values are gathered from the members' own records, and the series may have further members that aren't given here. A pair of members is compared in the methods that have both. The methods disagree on it if two put it in opposite orders, each by more than any stated margin, and it's otherwise too close to tell if one is within that margin. Signs are counted likewise. A percentage is null where the mean size is within the margin. Agreement between methods doesn't show that they're right.", "quantities": [{"quantity": "the energy to take up the last ligand from its acid, in eV", "methods_and_checks": ["A model of a step in thermal atomic layer etching. Materials and reagents are varied systematically, so this pair needn't be a known or workable etch. Each value is the energy of its equation's right side less the left, so a large positive one is a very unfavourable step. What isn't in square brackets is a gas. Each gas is the one written molecule, though some would condense or form dimers, as those of Al and Ga do strongly. Plane-wave PAW DFT, with no zero-point terms. Learned potentials proposed the structures, r²SCAN+rVV10 converged them, and any other method is a single point on those. RPBE has no dispersion term, so can put a state that dispersion binds, as it does a large adsorbed molecule, far too high. This sort missed our check against the temperatures at which chlorosilanes and TiCl₄ begin to etch fluoride powders, which tests only an order. Over 17 cases, the energy of an atom's whole removal from one flat face in r²SCAN+rVV10 put 28 of 38 like pairs (74%) in the measured order, where the mark was 75% and chance gives 50%. Those cases rest on seven slabs, and no other ligand or sort of surface was tested. With two or more ligands on the atom, one search alone can miss a far lower form. "], "members": [{"member": "1", "note": "[surface] + iPrOH → [Zr with 1 OiPr] + HF. It starts from a rebuilt surface, 0.85 eV below the prepared one in r²SCAN+rVV10, in which the Zr atom has already come out onto the surface, 6.4 Å from its site, and has 6 F as neighbours. An O and an F have also traded sites 8 Å from that atom, which gives 0.2 eV of that gain. With 1 OiPr, 1 of the surface's own O has changed site. That state's energy includes this, on which the methods can differ much. With 1 OiPr, the Zr atom has moved 6.6 Å from its place in the rebuilt surface. OiPr is isopropoxide. The whole face can rebuild to a lower form. Its own record lists a doubt.", "r²SCAN+rVV10": -0.16, "HSE06-D3(BJ)": -0.15, "rev-vdW-DF2": 0.11, "RPBE": 1.78, "ωB97M-V": -0.3}, {"member": "2", "note": "[Zr with 1 OiPr] + iPrOH → [Zr with 2 OiPr] + HF. It starts from a rebuilt surface, 0.85 eV below the prepared one in r²SCAN+rVV10, in which the Zr atom has already come out onto the surface, 6.4 Å from its site, and has 6 F as neighbours. An O and an F have also traded sites 8 Å from that atom, which gives 0.2 eV of that gain. With 1 OiPr, 1 of the surface's own O has changed site. That state's energy includes this, on which the methods can differ much. With 1 OiPr, the Zr atom has moved 6.6 Å from its place in the rebuilt surface. With 2 OiPr, 1 of the surface's own O has changed site. That state's energy includes this, on which the methods can differ much. With 2 OiPr, the Zr atom has moved 6.6 Å from its place in the rebuilt surface. OiPr is isopropoxide. The whole face can rebuild to a lower form. Its own record lists a doubt.", "r²SCAN+rVV10": -0.13, "HSE06-D3(BJ)": -0.24, "rev-vdW-DF2": -0.13, "ωB97M-V": -0.22}, {"member": "3", "note": "[Zr with 2 OiPr] + iPrOH → [Zr with 3 OiPr] + HF. It starts from a rebuilt surface, 0.85 eV below the prepared one in r²SCAN+rVV10, in which the Zr atom has already come out onto the surface, 6.4 Å from its site, and has 6 F as neighbours. An O and an F have also traded sites 8 Å from that atom, which gives 0.2 eV of that gain. With 2 OiPr, 1 of the surface's own O has changed site. That state's energy includes this, on which the methods can differ much. With 2 OiPr, the Zr atom has moved 6.6 Å from its place in the rebuilt surface. With 3 OiPr, 1 of the surface's own O has changed site. That state's energy includes this, on which the methods can differ much. With 3 OiPr, the Zr atom has moved 6.6 Å from its place in the rebuilt surface. OiPr is isopropoxide. The whole face can rebuild to a lower form. Its own record lists a doubt.", "r²SCAN+rVV10": 0.1, "HSE06-D3(BJ)": 0.01, "rev-vdW-DF2": 0.08, "ωB97M-V": 0.05}, {"member": "4", "note": "[Zr with 3 OiPr] + iPrOH → [Zr with 4 OiPr] + HF. It starts from a rebuilt surface, 0.85 eV below the prepared one in r²SCAN+rVV10, in which the Zr atom has already come out onto the surface, 6.4 Å from its site, and has 6 F as neighbours. An O and an F have also traded sites 8 Å from that atom, which gives 0.2 eV of that gain. With 3 OiPr, 1 of the surface's own O has changed site. That state's energy includes this, on which the methods can differ much. With 3 OiPr, the Zr atom has moved 6.6 Å from its place in the rebuilt surface. With 4 OiPr, 1 of the surface's own O has changed site. That state's energy includes this, on which the methods can differ much. With 4 OiPr, the Zr atom has moved 6.6 Å from its place in the rebuilt surface. OiPr is isopropoxide. The whole face can rebuild to a lower form. Its own record lists a doubt.", "r²SCAN+rVV10": 0.36, "HSE06-D3(BJ)": 0.26, "rev-vdW-DF2": 0.38, "ωB97M-V": 0.22}]}, {"quantity": "the energy for the atom to leave with its ligands, in eV", "methods_and_checks": ["A model of a step in thermal atomic layer etching. Materials and reagents are varied systematically, so this pair needn't be a known or workable etch. Each value is the energy of its equation's right side less the left, so a large positive one is a very unfavourable step. What isn't in square brackets is a gas. Each gas is the one written molecule, though some would condense or form dimers, as those of Al and Ga do strongly. Plane-wave PAW DFT, with no zero-point terms. Learned potentials proposed the structures, r²SCAN+rVV10 converged them, and any other method is a single point on those. RPBE has no dispersion term, so can put a state that dispersion binds, as it does a large adsorbed molecule, far too high. This sort missed our check against the temperatures at which chlorosilanes and TiCl₄ begin to etch fluoride powders, which tests only an order. Over 17 cases, the energy of an atom's whole removal from one flat face in r²SCAN+rVV10 put 28 of 38 like pairs (74%) in the measured order, where the mark was 75% and chance gives 50%. Those cases rest on seven slabs, and no other ligand or sort of surface was tested. With two or more ligands on the atom, one search alone can miss a far lower form. "], "members": [{"member": "1", "note": "[Zr with 1 OiPr] → [vacancy] + ZrF₃(OiPr). It starts from a rebuilt surface, 0.85 eV below the prepared one in r²SCAN+rVV10, in which the Zr atom has already come out onto the surface, 6.4 Å from its site, and has 6 F as neighbours. An O and an F have also traded sites 8 Å from that atom, which gives 0.2 eV of that gain. With 1 OiPr, 1 of the surface's own O has changed site. That state's energy includes this, on which the methods can differ much. With 1 OiPr, the Zr atom has moved 6.6 Å from its place in the rebuilt surface. The whole face can rebuild to a lower form. Its own record lists a doubt.", "r²SCAN+rVV10": 3.17, "HSE06-D3(BJ)": 2.9, "rev-vdW-DF2": 2.31, "ωB97M-V": 3.33}, {"member": "2", "note": "[Zr with 2 OiPr] → [vacancy] + ZrF₂(OiPr)₂. It starts from a rebuilt surface, 0.85 eV below the prepared one in r²SCAN+rVV10, in which the Zr atom has already come out onto the surface, 6.4 Å from its site, and has 6 F as neighbours. An O and an F have also traded sites 8 Å from that atom, which gives 0.2 eV of that gain. With 2 OiPr, 1 of the surface's own O has changed site. That state's energy includes this, on which the methods can differ much. With 2 OiPr, the Zr atom has moved 6.6 Å from its place in the rebuilt surface. The whole face can rebuild to a lower form. Its own record lists a doubt.", "r²SCAN+rVV10": 3.73, "HSE06-D3(BJ)": 3.5, "rev-vdW-DF2": 2.84, "ωB97M-V": 3.94}, {"member": "3", "note": "[Zr with 3 OiPr] → [vacancy] + ZrF(OiPr)₃. It starts from a rebuilt surface, 0.85 eV below the prepared one in r²SCAN+rVV10, in which the Zr atom has already come out onto the surface, 6.4 Å from its site, and has 6 F as neighbours. An O and an F have also traded sites 8 Å from that atom, which gives 0.2 eV of that gain. With 3 OiPr, 1 of the surface's own O has changed site. That state's energy includes this, on which the methods can differ much. With 3 OiPr, the Zr atom has moved 6.6 Å from its place in the rebuilt surface. The whole face can rebuild to a lower form. Its own record lists a doubt.", "r²SCAN+rVV10": 4.12, "HSE06-D3(BJ)": 3.9, "rev-vdW-DF2": 3.21, "RPBE": -0.3, "ωB97M-V": 4.34}, {"member": "4", "note": "[Zr with 4 OiPr] → [vacancy] + Zr(OiPr)₄. It starts from a rebuilt surface, 0.85 eV below the prepared one in r²SCAN+rVV10, in which the Zr atom has already come out onto the surface, 6.4 Å from its site, and has 6 F as neighbours. An O and an F have also traded sites 8 Å from that atom, which gives 0.2 eV of that gain. With 4 OiPr, 1 of the surface's own O has changed site. That state's energy includes this, on which the methods can differ much. With 4 OiPr, the Zr atom has moved 6.6 Å from its place in the rebuilt surface. The whole face can rebuild to a lower form. Its own record lists a doubt.", "r²SCAN+rVV10": 4.34, "HSE06-D3(BJ)": 4.15, "rev-vdW-DF2": 3.38, "ωB97M-V": 4.66}]}, {"quantity": "the energy of the whole removal from this site, in eV", "methods_and_checks": ["A model of a step in thermal atomic layer etching. Materials and reagents are varied systematically, so this pair needn't be a known or workable etch. Each value is the energy of its equation's right side less the left, so a large positive one is a very unfavourable step. What isn't in square brackets is a gas. Each gas is the one written molecule, though some would condense or form dimers, as those of Al and Ga do strongly. Plane-wave PAW DFT, with no zero-point terms. Learned potentials proposed the structures, r²SCAN+rVV10 converged them, and any other method is a single point on those. RPBE has no dispersion term, so can put a state that dispersion binds, as it does a large adsorbed molecule, far too high. This sort missed our check against the temperatures at which chlorosilanes and TiCl₄ begin to etch fluoride powders, which tests only an order. Over 17 cases, the energy of an atom's whole removal from one flat face in r²SCAN+rVV10 put 28 of 38 like pairs (74%) in the measured order, where the mark was 75% and chance gives 50%. Those cases rest on seven slabs, and no other ligand or sort of surface was tested. With two or more ligands on the atom, one search alone can miss a far lower form. "], "members": [{"member": "1", "note": "[surface] + iPrOH → [vacancy] + ZrF₃(OiPr) + HF. It starts from a rebuilt surface, 0.85 eV below the prepared one in r²SCAN+rVV10, in which the Zr atom has already come out onto the surface, 6.4 Å from its site, and has 6 F as neighbours. An O and an F have also traded sites 8 Å from that atom, which gives 0.2 eV of that gain. The whole face can rebuild to a lower form. Its own record lists a doubt.", "r²SCAN+rVV10": 3.01, "HSE06-D3(BJ)": 2.75, "rev-vdW-DF2": 2.42, "RPBE": 1.3, "ωB97M-V": 3.03}, {"member": "2", "note": "[surface] + 2 iPrOH → [vacancy] + ZrF₂(OiPr)₂ + 2 HF. It starts from a rebuilt surface, 0.85 eV below the prepared one in r²SCAN+rVV10, in which the Zr atom has already come out onto the surface, 6.4 Å from its site, and has 6 F as neighbours. An O and an F have also traded sites 8 Å from that atom, which gives 0.2 eV of that gain. The whole face can rebuild to a lower form. Its own record lists a doubt.", "r²SCAN+rVV10": 3.44, "HSE06-D3(BJ)": 3.11, "rev-vdW-DF2": 2.81, "RPBE": 1.83, "ωB97M-V": 3.42}, {"member": "3", "note": "[surface] + 3 iPrOH → [vacancy] + ZrF(OiPr)₃ + 3 HF. It starts from a rebuilt surface, 0.85 eV below the prepared one in r²SCAN+rVV10, in which the Zr atom has already come out onto the surface, 6.4 Å from its site, and has 6 F as neighbours. An O and an F have also traded sites 8 Å from that atom, which gives 0.2 eV of that gain. The whole face can rebuild to a lower form. Its own record lists a doubt.", "r²SCAN+rVV10": 3.92, "HSE06-D3(BJ)": 3.52, "rev-vdW-DF2": 3.27, "RPBE": 2.46, "ωB97M-V": 3.87}, {"member": "4", "note": "[surface] + 4 iPrOH → [vacancy] + Zr(OiPr)₄ + 4 HF. It starts from a rebuilt surface, 0.85 eV below the prepared one in r²SCAN+rVV10, in which the Zr atom has already come out onto the surface, 6.4 Å from its site, and has 6 F as neighbours. An O and an F have also traded sites 8 Å from that atom, which gives 0.2 eV of that gain. The whole face can rebuild to a lower form. Its own record lists a doubt.", "r²SCAN+rVV10": 4.5, "HSE06-D3(BJ)": 4.03, "rev-vdW-DF2": 3.81, "RPBE": 3.11, "ωB97M-V": 4.41}], "agreement": {"margin": 0.03, "all methods but RPBE": {"on_each_member's_sign": {"agree": 4, "disagree": 0}, "on_each_pair's_order": {"agree": 6, "disagree": 0}}, "all methods": {"on_each_member's_sign": {"agree": 4, "disagree": 0}, "on_each_pair's_order": {"agree": 6, "disagree": 0}}, "HSE06-D3(BJ) against r²SCAN+rVV10": {"on_each_member's_sign": {"agree": 4, "disagree": 0}, "on_each_pair's_order": {"agree": 6, "disagree": 0}, "mean_difference": -0.365, "mean_absolute_difference_as_percent_of_the_mean_size": 9.8, "mean_absolute_difference_in_changes_between_members_as_percent_of_their_mean_size": 14.1}, "rev-vdW-DF2 against r²SCAN+rVV10": {"on_each_member's_sign": {"agree": 4, "disagree": 0}, "on_each_pair's_order": {"agree": 6, "disagree": 0}, "mean_difference": -0.64, "mean_absolute_difference_as_percent_of_the_mean_size": 17.2, "mean_absolute_difference_in_changes_between_members_as_percent_of_their_mean_size": 6.5}, "ωB97M-V against r²SCAN+rVV10": {"on_each_member's_sign": {"agree": 4, "disagree": 0}, "on_each_pair's_order": {"agree": 6, "disagree": 0}, "mean_difference": -0.035, "mean_absolute_difference_as_percent_of_the_mean_size": 1.2, "mean_absolute_difference_in_changes_between_members_as_percent_of_their_mean_size": 7.3}, "RPBE against r²SCAN+rVV10": {"on_each_member's_sign": {"agree": 4, "disagree": 0}, "on_each_pair's_order": {"agree": 6, "disagree": 0}, "mean_difference": -1.54, "mean_absolute_difference_as_percent_of_the_mean_size": 41.5, "mean_absolute_difference_in_changes_between_members_as_percent_of_their_mean_size": 22.4}}}]}